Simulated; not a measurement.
{"material": "amorphous Hf₅₅Si₃₄Al₁₁ oxynitride with 50% N", "nominal_atomic_percent": {"Al": 4.3, "Hf": 21.52, "N": 30.44, "O": 30.44, "Si": 13.3}, "how_its_cells_were_made": "The learned potential PET-MAD-S 1.6 cooled 6 melts of about 100 atoms (starting temperature 4300 to 4500 K) at 94 to 99 K/ps, with its pressure corrected to DFT's, to 45% of their starting temperature, and then to 300 K in a few ps. VASP, in r²SCAN+rVV10 without spin, then relaxed each glass's atoms and volume at 0 K. Springs kept the hot anions from pairing. So fast a quench leaves more disorder than a real glass has, and the composition may really crystallise or unmix.", "cells": 6, "density": {"method": "The volume that VASP's r²SCAN+rVV10 gave after the learned potential's quench.", "known_error": "It was 4% from the measured density (root mean square) in 45 oxide glasses and dense films.", "g_per_cm3": 7.15}, "thermal_conductivity": {"method": "Calculated by the harmonic theory of Allen and Feldman, in r²SCAN+rVV10 without spin, by our plane-wave PAW DFT code. That relaxed each cell's atoms again at its volume, to 0.003 eV/Å, and found its force constants by perturbation theory, at 500 eV and Γ. They were interpolated to 4×4×4 wavevectors, with the long-ranged forces of the Born charges. A mode's diffusivity sums its couplings to the others by the heat flux, and we gave that sum's delta function a Gaussian's standard deviation of 1.3 to 1.4 meV, which is four spacings of the lower half of the modes. The modes have Bose–Einstein statistics, and the structure is frozen at every temperature. Anharmonicity, the long free paths of sound waves, any electrons' heat and a film's interfaces are left out.", "known_error": "It usually reads low, and it failed its check on films. For about 55 bulk oxide glasses at room temperature, it gave a median 0.8 of the measured value, and 0.65 to 1.1 for eight in ten. About a quarter of those were measured as diffusivities, which we multiplied by our own heat capacities. For 19 oxide and nitride films the median was 0.8 too, but that range was 0.5 to 1.6, and it predicted the changes between one laboratory's films no better than assuming none. In–Zn and In–Ga–Zn oxides read 0.45 to 0.75, and no oxide of Hf or Zr could be checked. Other temperatures are nearly unchecked, and the cold values can be much lower still, as Si₃N₄'s was at 100 K.", "numerical_tests": "In tests on three to fourteen oxide cells each, other k-points, a higher cutoff or HSE06 moved the value at 300 K by under 2%. Twice the atoms moved Al₂O₃'s by 2%, and SiO₂'s by −1 ± 8%. VASP's force constants, with our own sum, agreed within 3% in two cells.", "at_300_k_w_per_m_k": 0.702, "its_standard_error_over_the_cells": 0.01, "by_cell_at_300_k_w_per_m_k": {"1": 0.708, "2": 0.756, "3": 0.693, "4": 0.662, "5": 0.706, "6": 0.688}, "thermal_diffusivity_at_300_k_mm2_per_s": 0.305, "by_temperature_w_per_m_k": {"100 K": 0.32, "150 K": 0.451, "200 K": 0.557, "250 K": 0.639, "300 K": 0.702, "400 K": 0.787, "500 K": 0.837, "600 K": 0.869}}, "minimum_thermal_conductivity": {"method": "Cahill and Pohl's formula, for comparison, with the speeds of sound from Voigt's averages of VASP's r²SCAN+rVV10 elastic constants. For those a learned potential proposed how the ions follow a strain.", "known_error": "For about 75 oxides and nitrides, the value at 300 K was a median 1.0 times the measured one, and 0.7 to 1.6 for eight in ten. Such cells' Young's moduli average about a fifth under the measured ones, so the speeds are probably a tenth low.", "longitudinal_and_transverse_speeds_km_per_s": [5.59, 2.99], "at_300_k_w_per_m_k": 1.1, "at_high_temperature_w_per_m_k": 1.2}, "thermodynamics": {"method": "Our harmonic sums over the same r²SCAN+rVV10 modes of our DFT code, at constant volume.", "known_error": "They weren't checked against measurements. They leave out anharmonicity, expansion, the glass transition and the configurational entropy.", "heat_capacity_j_per_g_k": {"100 K": 0.123, "150 K": 0.187, "200 K": 0.242, "250 K": 0.287, "300 K": 0.322, "400 K": 0.371, "500 K": 0.401, "600 K": 0.42}, "vibrational_entropy_at_300_k_j_per_k_and_mole_of_atoms": 16.9, "zero_point_energy_mev_per_atom": 84.0}, "vibrations": {"method": "Our sums over the same harmonic r²SCAN+rVV10 modes and Allen–Feldman diffusivities of our DFT code, with the cells pooled. A participation ratio is 1 where all atoms share a mode's energy equally.", "known_error": "They weren't checked against measurements. In four cells of various glasses, VASP's wavenumbers agreed within about 5 cm⁻¹ (root mean square). So small a cell describes the lowest band poorly, and overstates a localised mode's participation ratio.", "columns": ["per cent of the modes", "their mean diffusivity in mm²/s", "per cent of the conductivity at 300 K", "their mean participation ratio at Γ", "per cent of the infrared intensity at Γ, by the Born charges of every cell"], "by_wavenumber_per_cm": {"0 to 100": [7.7, 0.535, 19.7, 0.17, 0.6], "100 to 200": [15.6, 0.308, 22.4, 0.23, 3.1], "200 to 300": [12.5, 0.281, 15.0, 0.36, 7.8], "300 to 400": [11.9, 0.282, 12.9, 0.36, 9.6], "400 to 500": [12.6, 0.276, 11.6, 0.35, 13.9], "500 to 600": [10.7, 0.267, 8.0, 0.3, 16.8], "600 to 700": [8.1, 0.259, 4.8, 0.25, 11.9], "700 to 800": [6.7, 0.223, 2.7, 0.2, 11.4], "800 to 900": [6.1, 0.184, 1.6, 0.15, 10.1], "900 to 1000": [4.9, 0.177, 0.9, 0.12, 8.7], "1000 to 1100": [2.9, 0.147, 0.4, 0.07, 5.6], "1100 to 1200": [0.4, 0.051, 0.0, 0.03, 0.6]}}, "dielectric_response": {"method": "Perturbation theory in r²SCAN+rVV10 by our DFT code, on a shifted 2×2×2 mesh, with the ions' part from the harmonic modes at Γ. One soft mode can dominate that part in a cell, so these are medians over every cell.", "known_error": "These weren't themselves checked against measurements. In 356 oxide cells both constants were a median 2% above those of a method in VASP, whose static constant erred by about 25% against measured oxides. That one was 1.6 to 1.8 times too high for five of nine films with much La or Zr, and only 0.4 to 0.6 of the four highest measured constants, those of Nb₂O₅, SrTa₂O₆, LaLuO₃ and a bismuth borate.", "electronic_dielectric_constant": 4.74, "static_dielectric_constant": 15.7, "mean_born_charges_e": {"Al": 3.0, "Hf": 4.66, "N": -2.81, "O": -2.38, "Si": 3.35}}, "run_times": ["r²SCAN+rVV10 relaxation, perturbation theory with a field and Allen–Feldman sums in our DFT code, 6 runs (97 to 102 atoms): 599 to 812 s each on 16 vCPUs (AMD EPYC, Intel Xeon)."]}